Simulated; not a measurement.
{"formula": "Hg2BeTe3", "space_group": "Cmc2_1", "property": "band gap", "method": {"name": "HSE06, without phonons or spin–orbit coupling, but for the values that name the coupling", "program": "dft", "known_error": "In our tests on 150 semiconductors to which it gave 1 to 4 eV, HSE06 missed the measured gap by 0.3 eV on average, and was up to about 1 eV too narrow in ionic ones."}, "notes": ["The change that spin–orbit coupling makes to the gap is from HSE06 made self-consistent with it.", "In our tests on 16 gaps under 4 eV, HSE06 with the coupling was 0.2 eV narrower than measured on average, and it can be 1 eV narrower in an ionic crystal."], "values": {"band_gap_eV": 1.22, "gap_type": "direct", "valence_top_at": "Γ", "conduction_bottom_at": "Γ", "least_direct_gap_eV": 1.22, "band_gap_with_spin_orbit_eV": 0.93, "least_direct_gap_with_spin_orbit_eV": 0.93}, "structure": {"cell": {"a": 13.102, "b": 7.596, "c": 7.195}, "sites": [["Hg", "8b", 0.1584, 0.1696, 0], ["Be", "4a", 0, 0.3459, 0.494], ["Te", "4a", 0, 0.3686, 0.8377], ["Te", "8b", 0.1506, 0.1866, 0.391]], "relaxed_in": "r²SCAN+rVV10", "starting_structure": "a calculated one from the Open Quantum Materials Database"}, "ground_state": {"method": "r²SCAN+rVV10", "program": "dft", "energy_above_hull_meV_per_atom": 13, "band_gap_eV": 0.81, "band_gap_with_spin_orbit_eV": 0.56, "magnetic_order": "none"}, "run_times": {"this_property": ["HSE06 single point with band energies (12 atoms, 48 k-points, bands at 1 k-point): 55 s on 16 vCPUs (AMD EPYC).", "HSE06 single point (12 atoms, 3×3×3 k-mesh): 22 s on 16 vCPUs (AMD EPYC).", "HSE06+SOC single point (12 atoms, 3×3×3 k-mesh): 3.1 min on 16 vCPUs (AMD EPYC).", "Together these used 70 vCPU-minutes."]}}